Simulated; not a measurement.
{"formula": "Sr3LaPt8", "space_group": "R3m", "property": "electric field gradients and quadrupole couplings", "method": {"name": "r²SCAN", "program": "dft", "known_error": "These runs use's own PAW data, which differ from the ground state's."}, "notes": ["The gradients are for atoms at rest. Vzz is the tensor's principal value of largest size. A coupling is the size of eQVzz/h, for the isotope's tabulated quadrupole moment Q (Stone, IAEA, INDC(NDS)-0833, 2021). A site's number counts its element's sites in the structure's order.", "Spin–orbit coupling is left out, which can move the gradients at and beside Pt. In our tests it moved some heavy elements' by next to nothing, and Bi's in Bi₂Se₃ by over half."], "caution": "Some of these results are doubtful; see the notes after them.", "values": {"sites": {"Sr1": {"Vzz_1e21_V_per_m2": 0.23, "asymmetry": 0.0, "isotope": "87Sr", "quadrupole_coupling_size_MHz": 1.68, "highest_NQR_line_MHz": 0.279}, "Sr2": {"Vzz_1e21_V_per_m2": -0.11, "asymmetry": 0.0, "isotope": "87Sr", "quadrupole_coupling_size_MHz": 0.831, "highest_NQR_line_MHz": 0.139}, "Sr3": {"Vzz_1e21_V_per_m2": -0.1, "asymmetry": 0.0, "isotope": "87Sr", "quadrupole_coupling_size_MHz": 0.709, "highest_NQR_line_MHz": 0.118}, "La": {"Vzz_1e21_V_per_m2": 0.42, "asymmetry": 0.0, "isotope": "139La", "quadrupole_coupling_size_MHz": 2.08, "highest_NQR_line_MHz": 0.446}, "Pt1": {"Vzz_1e21_V_per_m2": -26.4, "asymmetry": 0.0, "Vzz_axis": "along c"}, "Pt2": {"Vzz_1e21_V_per_m2": -24.5, "asymmetry": 0.0, "Vzz_axis": "along c"}, "Pt3": {"Vzz_1e21_V_per_m2": -25.5, "asymmetry": 0.05, "Vzz_axis": "at 35° to its shortest bond (to Pt)"}, "Pt4": {"Vzz_1e21_V_per_m2": -25.8, "asymmetry": 0.08, "Vzz_axis": "at 34° to its shortest bond (to Pt)"}}}, "structure": {"cell": {"a": 5.53, "c": 27.079}, "sites": [["Sr", "3a", 0, 0, 0], ["Sr", "3a", 0, 0, 0.1239], ["Sr", "3a", 0, 0, 0.4964], ["La", "3a", 0, 0, 0.6225], ["Pt", "3a", 0, 0, 0.3109], ["Pt", "3a", 0, 0, 0.8106], ["Pt", "9b", 0.1657, 0.8343, 0.8949], ["Pt", "9b", 0.1674, 0.8326, 0.3933]], "relaxed_in": "r²SCAN", "starting_structure": "a calculated one from the Alexandria database"}, "ground_state": {"method": "r²SCAN", "program": "dft", "energy_above_hull_meV_per_atom": 2, "magnetic_order": "none"}, "notes_on_the_results": {"notes": ["By Löwdin's projections in the DFT code, Pt1's d orbitals hold 9.00 electrons, and dxy + dx²−y² − (dxz + dyz)/2 − dz² is +0.13, with z along the axis of Vzz; Pt3's d orbitals hold 9.01 electrons, and dxy + dx²−y² − (dxz + dyz)/2 − dz² is +0.13, with z along the axis of Vzz; Pt4's d orbitals hold 9.02 electrons, and dxy + dx²−y² − (dxz + dyz)/2 − dz² is +0.15, with z along the axis of Vzz. These counts move charge from anions to cations, so they compare only between sites with like neighbours, and to about 0.03 electron. A positive imbalance makes Vzz more positive, but uneven p orbitals, which aren't counted, often outweigh it.", "The gradient at Pt1, Pt2, Pt3 and Pt4 is what is left of large parts that cancel.", "At Sr1, Sr2, Sr3 and La, a coarser mesh of k-points may change the gradient by up to a quarter, or by 0.04 × 10²¹ V/m² where it is small.", "We haven't compared a gradient at Pt1, Pt2, Pt3 and Pt4 with measurement, so the known error doesn't cover it."]}, "run_times": {"this_property": ["r²SCAN single point with electric field gradients (12 atoms, 864 k-points): 65 s on 4 vCPUs (Intel Xeon).", "r²SCAN single point with electric field gradients on a coarser k-mesh as a check (12 atoms, 392 k-points): 73 s on 4 vCPUs (Intel Xeon).", "r²SCAN single point (12 atoms, 392 k-points): 69 s on 4 vCPUs (AMD EPYC).", "Together these used 14 vCPU-minutes."]}}